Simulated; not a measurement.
{"material": "amorphous Ga₀.₅La₀.₅O₁.₀₉N₀.₂₇ on 4H-SiC", "family": "amorphous insulators on GaN and silicon carbide", "design": {"channel": "4H-SiC", "host": "Ga", "guest": "La", "share": 0.5, "nitrogen": 0.2}, "what": "one periodic stack of amorphous Ga₀.₅La₀.₅O₁.₀₉N₀.₂₇ and 4H-SiC(0001), with two interfaces", "formula": "Ga21La21C120H24N14O54Si120", "method": "Quenched from the melt with the learned potential PET-MAD, and partly relaxed in r²SCAN with the channel's inner planes held. The barriers use this stack's line-up, HSE06 edges for the channel, and dielectric-dependent PBE0 edges for the vibrating glass. The channel is two mirrored halves, whose backs are capped with hydrogen and face each other across a gap.", "check_against_measurements": {"summary": "Barriers for holes were compared with 18 photoemission values from three groups, mostly of simple oxides on GaN. A change of insulator within one group's values was 0.63 eV off, against 1.03 eV for predicting no change, but among the metal oxides alone it was hardly better than predicting no change. Barriers for electrons failed the same check (1.6 eV off, no better than no change), and oxynitrides, the interface's own dipole and the other properties are unchecked.", "properties": {"barrier for holes": {"bar": "missed, with an error in a change of 0.63 eV, where 0.5 was allowed and predicting no change gives 1.03", "least_change_taken_as_resolved": "0.65 eV"}}, "failed": {"barrier for electrons": "an error in a change of 1.63 eV, against a bar of 0.50 and 1.60 for predicting no change"}}, "known_limit": "Against 12 measured cases on GaN and SiC, ten of this method's conduction edges were within about 0.8 eV, as often high as low. MgO's was about 3 eV too low, and that of an oxide of Al and Ti 1.5 eV too high. So a change in the barrier for electrons between insulators was no better than predicting none.", "caveats": ["By our own rule, a cell is partly crystallised if its cations' strongest Bragg peak is over half a perfect crystal's. Glassy ones have 0.15 to 0.4 of it, and some lie between.", "The hybrid's gaps of these glasses can miss those of real films by about 2 eV either way. Silica's is 9.9 eV against a measured 8.9 (Afanas'ev and Stesmans, 2000), and MgO's barriers on GaN are 2.3 eV for holes and 0.1 for electrons, against a measured 1.2 and 2.8 (Supardan and colleagues, 2019)."], "quench_ps": 13.8, "partly_crystallised": false, "strongest_bragg_peak_of_the_cations": 0.191, "barriers_ev": {"electrons": -0.179, "holes": 1.258}, "r2scan_gap_at_one_k_point_ev": 1.62, "largest_force_left_ev_angstrom": 0.12, "structure_from_learned_potential": {"lattice_angstrom": [[9.228, 5.328, 0.0], [-9.228, 5.328, 0.0], [0.0, 0.0, 46.907]], "sites_fractional": [["Si", 0.0003, 0.4999, 0.5829], ["Si", 0.1677, 0.8365, 0.5855], ["Si", 0.9973, 0.0009, 0.5823], ["Si", 0.1684, 0.3331, 0.5834], ["Si", 0.3266, 0.6618, 0.5829], ["Si", 0.3351, 0.1677, 0.5843], ["Si", 0.5046, 0.5099, 0.5853], ["Si", 0.6711, 0.8372, 0.5853], ["Si", 0.498, 0.9951, 0.585], ["Si", 0.6646, 0.3364, 0.586], ["Si", 0.8364, 0.6679, 0.5846], ["Si", 0.8303, 0.169, 0.584], ["C", 0.1642, 0.6691, 0.5704], ["C", 0.3337, 0.0, 0.5714], ["C", 0.1673, 0.1672, 0.5704], ["C", 0.3332, 0.4996, 0.5702], ["C", 0.4993, 0.8296, 0.5715], ["C", 0.5003, 0.3378, 0.5716], ["C", 0.672, 0.6715, 0.5715], ["C", 0.8319, 0.0028, 0.5703], ["C", 0.6624, 0.1674, 0.5716], ["C", 0.8329, 0.4996, 0.5713], ["C", 0.0006, 0.8341, 0.5708], ["C", 0.0016, 0.3342, 0.5709], ["Si", 0.1662, 0.6677, 0.5303], ["Si", 0.3333, 1.0, 0.5309], ["Si", 0.1672, 0.1671, 0.5303], ["Si", 0.3334, 0.4995, 0.5303], ["Si", 0.5002, 0.8327, 0.5309], ["Si", 0.5001, 0.3341, 0.5311], ["Si", 0.6676, 0.6675, 0.5309], ["Si", 0.8325, 0.0, 0.5304], ["Si", 0.6653, 0.1668, 0.5311], ["Si", 0.8328, 0.4997, 0.5307], ["Si", 0.0, 0.833, 0.5306], ["Si", 0.0003, 0.3334, 0.5304], ["C", 0.1667, 0.5, 0.5172], ["C", 0.3333, 0.8333, 0.5172], ["C", 0.1667, 1.0, 0.5172], ["C", 0.3333, 0.3333, 0.5172], ["C", 0.5, 0.6667, 0.5172], ["C", 0.5, 0.1667, 0.5172], ["C", 0.6667, 0.5, 0.5172], ["C", 0.8333, 0.8333, 0.5172], ["C", 0.6667, 1.0, 0.5172], ["C", 0.8333, 0.3333, 0.5172], ["C", 0.0, 0.6667, 0.5172], ["C", 0.0, 0.1667, 0.5172], ["Si", 0.1667, 0.5, 0.4769], ["Si", 0.3333, 0.8333, 0.4769], ["Si", 0.1667, 1.0, 0.4769], ["Si", 0.3333, 0.3333, 0.4769], ["Si", 0.5, 0.6667, 0.4769], ["Si", 0.5, 0.1667, 0.4769], ["Si", 0.6667, 0.5, 0.4769], ["Si", 0.8333, 0.8333, 0.4769], ["Si", 0.6667, 1.0, 0.4769], ["Si", 0.8333, 0.3333, 0.4769], ["Si", 0.0, 0.6667, 0.4769], ["Si", 0.0, 0.1667, 0.4769], ["C", 0.1667, 0.6667, 0.4634], ["C", 0.3333, 0.0, 0.4634], ["C", 0.1667, 0.1667, 0.4634], ["C", 0.3333, 0.5, 0.4634], ["C", 0.5, 0.8333, 0.4634], ["C", 0.5, 0.3333, 0.4634], ["C", 0.6667, 0.6667, 0.4634], ["C", 0.8333, 0.0, 0.4634], ["C", 0.6667, 0.1667, 0.4634], ["C", 0.8333, 0.5, 0.4634], ["C", 0.0, 0.8333, 0.4634], ["C", 0.0, 0.3333, 0.4634], ["Si", 0.1667, 0.6667, 0.4232], ["Si", 0.3333, 0.0, 0.4232], ["Si", 0.1667, 0.1667, 0.4232], ["Si", 0.3333, 0.5, 0.4232], ["Si", 0.5, 0.8333, 0.4232], ["Si", 0.5, 0.3333, 0.4232], ["Si", 0.6667, 0.6667, 0.4232], ["Si", 0.8333, 0.0, 0.4232], ["Si", 0.6667, 0.1667, 0.4232], ["Si", 0.8333, 0.5, 0.4232], ["Si", 0.0, 0.8333, 0.4232], ["Si", 0.0, 0.3333, 0.4232], ["C", 1.0, 0.5, 0.4099], ["C", 0.1667, 0.8333, 0.4099], ["C", 0.0, 0.0, 0.4099], ["C", 0.1667, 0.3333, 0.4099], ["C", 0.3333, 0.6667, 0.4099], ["C", 0.3333, 0.1667, 0.4099], ["C", 0.5, 0.5, 0.4099], ["C", 0.6667, 0.8333, 0.4099], ["C", 0.5, 1.0, 0.4099], ["C", 0.6667, 0.3333, 0.4099], ["C", 0.8333, 0.6667, 0.4099], ["C", 0.8333, 0.1667, 0.4099], ["Si", 1.0, 0.5, 0.3695], ["Si", 0.1667, 0.8333, 0.3695], ["Si", 0.0, 0.0, 0.3695], ["Si", 0.1667, 0.3333, 0.3695], ["Si", 0.3333, 0.6667, 0.3695], ["Si", 0.3333, 0.1667, 0.3695], ["Si", 0.5, 0.5, 0.3695], ["Si", 0.6667, 0.8333, 0.3695], ["Si", 0.5, 1.0, 0.3695], ["Si", 0.6667, 0.3333, 0.3695], ["Si", 0.8333, 0.6667, 0.3695], ["Si", 0.8333, 0.1667, 0.3695], ["C", 0.1667, 0.6667, 0.3561], ["C", 0.3333, 0.0, 0.3561], ["C", 0.1667, 0.1667, 0.3561], ["C", 0.3333, 0.5, 0.3561], ["C", 0.5, 0.8333, 0.3561], ["C", 0.5, 0.3333, 0.3561], ["C", 0.6667, 0.6667, 0.3561], ["C", 0.8333, 0.0, 0.3561], ["C", 0.6667, 0.1667, 0.3561], ["C", 0.8333, 0.5, 0.3561], ["C", 0.0, 0.8333, 0.3561], ["C", 0.0, 0.3333, 0.3561], ["H", 0.1667, 0.6667, 0.3333], ["H", 0.3333, 0.0, 0.3333], ["H", 0.1667, 0.1667, 0.3333], ["H", 0.3333, 0.5, 0.3333], ["H", 0.5, 0.8333, 0.3333], ["H", 0.5, 0.3333, 0.3333], ["H", 0.6667, 0.6667, 0.3333], ["H", 0.8333, 0.0, 0.3333], ["H", 0.6667, 0.1667, 0.3333], ["H", 0.8333, 0.5, 0.3333], ["H", 0.0, 0.8333, 0.3333], ["H", 0.0, 0.3333, 0.3333], ["Si", 0.0029, 0.5006, 0.9996], ["Si", 0.1661, 0.8321, 0.9993], ["Si", 0.9981, 0.9996, 0.998], ["Si", 0.1676, 0.334, 0.9984], ["Si", 0.3373, 0.6698, 0.9989], ["Si", 0.3311, 0.1697, 0.0001], ["Si", 0.4997, 0.4982, 0.9988], ["Si", 0.6708, 0.83, 0.9995], ["Si", 0.498, 0.001, 0.0001], ["Si", 0.6651, 0.3341, 0.9994], ["Si", 0.8323, 0.6629, 0.0057], ["Si", 0.8311, 0.1637, 0.999], ["C", 0.1676, 0.6671, 0.0127], ["C", 0.3308, 0.9991, 0.0133], ["C", 0.1633, 0.1667, 0.0132], ["C", 0.3339, 0.501, 0.0126], ["C", 0.504, 0.8354, 0.0126], ["C", 0.5002, 0.3341, 0.0137], ["C", 0.6648, 0.6637, 0.0143], ["C", 0.833, 0.9994, 0.0129], ["C", 0.6658, 0.1664, 0.013], ["C", 0.8355, 0.4972, 0.0142], ["C", 0.001, 0.8337, 0.0133], ["C", 0.9991, 0.3322, 0.0124], ["Si", 0.1669, 0.6667, 0.0533], ["Si", 0.3329, 0.9998, 0.0535], ["Si", 0.1658, 0.167, 0.0532], ["Si", 0.3332, 0.4998, 0.053], ["Si", 0.5009, 0.8339, 0.0532], ["Si", 0.4998, 0.3334, 0.0535], ["Si", 0.6659, 0.6659, 0.0543], ["Si", 0.8334, 0.0004, 0.0532], ["Si", 0.6663, 0.1664, 0.0533], ["Si", 0.8338, 0.4993, 0.0543], ["Si", 0.0007, 0.834, 0.0539], ["Si", 0.0, 0.3328, 0.0531], ["C", 0.1667, 0.5, 0.067], ["C", 0.3333, 0.8333, 0.067], ["C", 0.1667, 1.0, 0.067], ["C", 0.3333, 0.3333, 0.067], ["C", 0.5, 0.6667, 0.067], ["C", 0.5, 0.1667, 0.067], ["C", 0.6667, 0.5, 0.067], ["C", 0.8333, 0.8333, 0.067], ["C", 0.6667, 1.0, 0.067], ["C", 0.8333, 0.3333, 0.067], ["C", 0.0, 0.6667, 0.067], ["C", 0.0, 0.1667, 0.067], ["Si", 0.1667, 0.5, 0.1074], ["Si", 0.3333, 0.8333, 0.1074], ["Si", 0.1667, 1.0, 0.1074], ["Si", 0.3333, 0.3333, 0.1074], ["Si", 0.5, 0.6667, 0.1074], ["Si", 0.5, 0.1667, 0.1074], ["Si", 0.6667, 0.5, 0.1074], ["Si", 0.8333, 0.8333, 0.1074], ["Si", 0.6667, 1.0, 0.1074], ["Si", 0.8333, 0.3333, 0.1074], ["Si", 0.0, 0.6667, 0.1074], ["Si", 0.0, 0.1667, 0.1074], ["C", 0.1667, 0.6667, 0.1208], ["C", 0.3333, 0.0, 0.1208], ["C", 0.1667, 0.1667, 0.1208], ["C", 0.3333, 0.5, 0.1208], ["C", 0.5, 0.8333, 0.1208], ["C", 0.5, 0.3333, 0.1208], ["C", 0.6667, 0.6667, 0.1208], ["C", 0.8333, 0.0, 0.1208], ["C", 0.6667, 0.1667, 0.1208], ["C", 0.8333, 0.5, 0.1208], ["C", 0.0, 0.8333, 0.1208], ["C", 0.0, 0.3333, 0.1208], ["Si", 0.1667, 0.6667, 0.161], ["Si", 0.3333, 0.0, 0.161], ["Si", 0.1667, 0.1667, 0.161], ["Si", 0.3333, 0.5, 0.161], ["Si", 0.5, 0.8333, 0.161], ["Si", 0.5, 0.3333, 0.161], ["Si", 0.6667, 0.6667, 0.161], ["Si", 0.8333, 0.0, 0.161], ["Si", 0.6667, 0.1667, 0.161], ["Si", 0.8333, 0.5, 0.161], ["Si", 0.0, 0.8333, 0.161], ["Si", 0.0, 0.3333, 0.161], ["C", 1.0, 0.5, 0.1743], ["C", 0.1667, 0.8333, 0.1743], ["C", 0.0, 0.0, 0.1743], ["C", 0.1667, 0.3333, 0.1743], ["C", 0.3333, 0.6667, 0.1743], ["C", 0.3333, 0.1667, 0.1743], ["C", 0.5, 0.5, 0.1743], ["C", 0.6667, 0.8333, 0.1743], ["C", 0.5, 1.0, 0.1743], ["C", 0.6667, 0.3333, 0.1743], ["C", 0.8333, 0.6667, 0.1743], ["C", 0.8333, 0.1667, 0.1743], ["Si", 1.0, 0.5, 0.2147], ["Si", 0.1667, 0.8333, 0.2147], ["Si", 0.0, 0.0, 0.2147], ["Si", 0.1667, 0.3333, 0.2147], ["Si", 0.3333, 0.6667, 0.2147], ["Si", 0.3333, 0.1667, 0.2147], ["Si", 0.5, 0.5, 0.2147], ["Si", 0.6667, 0.8333, 0.2147], ["Si", 0.5, 1.0, 0.2147], ["Si", 0.6667, 0.3333, 0.2147], ["Si", 0.8333, 0.6667, 0.2147], ["Si", 0.8333, 0.1667, 0.2147], ["C", 0.1667, 0.6667, 0.2282], ["C", 0.3333, 0.0, 0.2282], ["C", 0.1667, 0.1667, 0.2282], ["C", 0.3333, 0.5, 0.2282], ["C", 0.5, 0.8333, 0.2282], ["C", 0.5, 0.3333, 0.2282], ["C", 0.6667, 0.6667, 0.2282], ["C", 0.8333, 0.0, 0.2282], ["C", 0.6667, 0.1667, 0.2282], ["C", 0.8333, 0.5, 0.2282], ["C", 0.0, 0.8333, 0.2282], ["C", 0.0, 0.3333, 0.2282], ["H", 0.1667, 0.6667, 0.251], ["H", 0.3333, 0.0, 0.251], ["H", 0.1667, 0.1667, 0.251], ["H", 0.3333, 0.5, 0.251], ["H", 0.5, 0.8333, 0.251], ["H", 0.5, 0.3333, 0.251], ["H", 0.6667, 0.6667, 0.251], ["H", 0.8333, 0.0, 0.251], ["H", 0.6667, 0.1667, 0.251], ["H", 0.8333, 0.5, 0.251], ["H", 0.0, 0.8333, 0.251], ["H", 0.0, 0.3333, 0.251], ["La", 0.2131, 0.3244, 0.6975], ["Ga", 0.0802, 0.662, 0.8104], ["N", 0.0664, 0.9697, 0.7794], ["N", 0.6807, 0.349, 0.9636], ["La", 0.2353, 0.9063, 0.8764], ["O", 0.6819, 0.8478, 0.6203], ["Ga", 0.9839, 0.9336, 0.6993], ["O", 0.2896, 0.8933, 0.7519], ["O", 0.4622, 0.648, 0.9127], ["O", 0.7534, 0.6499, 0.8977], ["Ga", 0.2086, 0.5511, 0.8405], ["O", 0.2271, 0.6216, 0.8769], ["N", 0.5078, 0.5275, 0.6216], ["Ga", 0.8936, 0.2193, 0.8917], ["O", 0.0201, 0.4654, 0.8225], ["La", 0.6118, 0.923, 0.933], ["O", 0.2558, 0.5632, 0.6717], ["O", 0.8114, 0.0232, 0.8994], ["O", 0.6844, 0.0135, 0.7374], ["Ga", 0.5587, 0.99, 0.7086], ["La", 0.4777, 0.7718, 0.6489], ["O", 0.9996, 0.3217, 0.6666], ["La", 0.5103, 0.3401, 0.9329], ["La", 0.567, 0.787, 0.8112], ["Ga", 0.1397, 0.4696, 0.6404], ["O", 0.8292, 0.1763, 0.6181], ["O", 0.6816, 0.8146, 0.9652], ["Ga", 0.4599, 0.3421, 0.7522], ["O", 0.5826, 0.0079, 0.8069], ["N", 0.9845, 0.6434, 0.7757], ["O", 0.9968, 0.2253, 0.7698], ["O", 0.6733, 0.3969, 0.8284], ["O", 0.9964, 0.0028, 0.617], ["La", 0.1251, 0.1399, 0.929], ["O", 0.4806, 0.3994, 0.8827], ["O", 0.9847, 0.5934, 0.6733], ["O", 0.032, 0.7116, 0.8465], ["O", 0.3213, 0.0746, 0.8389], ["Ga", 0.4298, 0.7413, 0.8805], ["O", 0.029, 0.9029, 0.9015], ["O", 0.3293, 0.0778, 0.9129], ["O", 0.4175, 0.3639, 0.6719], ["N", 0.3268, 0.171, 0.9643], ["O", 0.0073, 0.5033, 0.6189], ["Ga", 0.3218, 0.0068, 0.9495], ["Ga", 0.6989, 0.3587, 0.7258], ["O", 0.7896, 0.8004, 0.6865], ["Ga", 0.8304, 0.3334, 0.949], ["O", 0.1033, 0.0567, 0.6695], ["Ga", 0.8723, 0.1774, 0.7342], ["La", 0.7335, 0.5447, 0.7876], ["La", 0.5283, 0.157, 0.6526], ["O", 0.8221, 0.1639, 0.9635], ["O", 0.1683, 0.3393, 0.9635], ["La", 0.8471, 0.4825, 0.8632], ["La", 0.2072, 0.5241, 0.93], ["O", 0.298, 0.6409, 0.6173], ["Ga", 0.8928, 0.3944, 0.6837], ["Ga", 0.5649, 0.595, 0.8869], ["N", 0.2827, 0.2018, 0.7371], ["La", 0.6779, 0.5494, 0.6579], ["N", 0.0934, 0.8626, 0.7164], ["Ga", 0.0154, 0.668, 0.637], ["Ga", 0.3618, 0.3479, 0.634], ["O", 0.3411, 0.6819, 0.9647], ["Ga", 0.2839, 0.0282, 0.7247], ["La", 0.2135, 0.4513, 0.781], ["O", 0.8313, 0.9905, 0.8206], ["O", 0.8351, 0.2509, 0.8571], ["La", 0.3691, 0.9814, 0.7972], ["N", 0.8748, 0.3515, 0.7234], ["O", 0.0005, 0.4972, 0.964], ["O", 0.2515, 0.5025, 0.7336], ["O", 0.6621, 0.3475, 0.621], ["N", 0.5709, 0.7284, 0.8587], ["N", 0.3296, 0.1665, 0.6213], ["Ga", 0.1555, 0.0068, 0.6355], ["O", 0.7937, 0.7254, 0.8221], ["O", 0.2643, 0.4206, 0.8297], ["La", 0.8924, 0.7629, 0.9418], ["O", 0.6983, 0.3588, 0.6832], ["O", 0.484, 0.9994, 0.9645], ["N", 0.9845, 0.9796, 0.9623], ["O", 0.1766, 0.3367, 0.62], ["La", 0.8494, 0.8683, 0.866], ["La", 0.1993, 0.6697, 0.7126], ["N", 0.1627, 0.8408, 0.6232], ["O", 0.8469, 0.6604, 0.6203], ["O", 0.492, 0.9769, 0.6197], ["O", 0.6419, 0.0223, 0.6724], ["O", 0.7213, 0.7758, 0.7716], ["N", 0.9807, 0.0949, 0.7185], ["O", 0.8393, 0.3448, 0.9101], ["O", 0.6258, 0.4962, 0.7306], ["O", 0.5915, 0.2749, 0.7597], ["O", 0.1629, 0.8341, 0.9636], ["Ga", 0.8873, 0.885, 0.7971], ["O", 0.508, 0.4999, 0.9645], ["La", 0.8666, 0.0589, 0.6523], ["La", 0.6418, 0.7511, 0.7269], ["La", 0.8177, 0.1979, 0.811], ["N", 0.2881, 0.7129, 0.8118], ["O", 0.4436, 0.0711, 0.7026], ["O", 0.0843, 0.3043, 0.9024], ["La", 0.4168, 0.3218, 0.8371], ["Ga", 0.0709, 0.8203, 0.7568], ["Ga", 0.084, 0.112, 0.7537], ["O", 0.4543, 0.7878, 0.7056], ["O", 0.4458, 0.4386, 0.7842], ["O", 0.4366, 0.8978, 0.8969]]}, "structure_after_r2scan": {"lattice_angstrom": [[9.228, 5.328, 0.0], [-9.228, 5.328, 0.0], [0.0, 0.0, 46.907]], "sites_fractional": [["Si", 0.9995, 0.4985, 0.583], ["Si", 0.167, 0.8351, 0.5857], ["Si", 0.9965, 0.0001, 0.5823], ["Si", 0.1671, 0.3322, 0.5833], ["Si", 0.3255, 0.6604, 0.583], ["Si", 0.334, 0.1664, 0.5842], ["Si", 0.5034, 0.5079, 0.5854], ["Si", 0.6703, 0.836, 0.5855], ["Si", 0.4977, 0.9951, 0.5848], ["Si", 0.6641, 0.3351, 0.5855], ["Si", 0.8358, 0.6669, 0.5847], ["Si", 0.8302, 0.168, 0.5842], ["C", 0.1635, 0.6678, 0.5705], ["C", 0.3331, 0.9991, 0.5714], ["C", 0.1665, 0.1664, 0.5705], ["C", 0.3327, 0.4987, 0.5703], ["C", 0.4985, 0.8289, 0.5717], ["C", 0.4994, 0.3364, 0.5715], ["C", 0.6711, 0.6702, 0.5717], ["C", 0.8313, 0.0018, 0.5704], ["C", 0.6628, 0.1666, 0.5715], ["C", 0.8328, 0.499, 0.5713], ["C", 0.0001, 0.8333, 0.5709], ["C", 0.0007, 0.3333, 0.5709], ["Si", 0.166, 0.6675, 0.5304], ["Si", 0.3331, 0.9996, 0.5309], ["Si", 0.167, 0.1671, 0.5304], ["Si", 0.3334, 0.4994, 0.5304], ["Si", 0.5, 0.8324, 0.531], ["Si", 0.4998, 0.3338, 0.5311], ["Si", 0.6676, 0.6674, 0.531], ["Si", 0.8324, 0.9999, 0.5305], ["Si", 0.6654, 0.1666, 0.5311], ["Si", 0.8329, 0.4996, 0.5308], ["Si", 0.9999, 0.8328, 0.5307], ["Si", 0.0003, 0.3333, 0.5305], ["C", 0.1667, 0.5, 0.5172], ["C", 0.3333, 0.8333, 0.5172], ["C", 0.1667, 1.0, 0.5172], ["C", 0.3333, 0.3333, 0.5172], ["C", 0.5, 0.6667, 0.5172], ["C", 0.5, 0.1667, 0.5172], ["C", 0.6667, 0.5, 0.5172], ["C", 0.8333, 0.8333, 0.5172], ["C", 0.6667, 1.0, 0.5172], ["C", 0.8333, 0.3333, 0.5172], ["C", 0.0, 0.6667, 0.5172], ["C", 0.0, 0.1667, 0.5172], ["Si", 0.1667, 0.5, 0.4769], ["Si", 0.3333, 0.8333, 0.4769], ["Si", 0.1667, 1.0, 0.4769], ["Si", 0.3333, 0.3333, 0.4769], ["Si", 0.5, 0.6667, 0.4769], ["Si", 0.5, 0.1667, 0.4769], ["Si", 0.6667, 0.5, 0.4769], ["Si", 0.8333, 0.8333, 0.4769], ["Si", 0.6667, 1.0, 0.4769], ["Si", 0.8333, 0.3333, 0.4769], ["Si", 0.0, 0.6667, 0.4769], ["Si", 0.0, 0.1667, 0.4769], ["C", 0.1667, 0.6667, 0.4634], ["C", 0.3333, 0.0, 0.4634], ["C", 0.1667, 0.1667, 0.4634], ["C", 0.3333, 0.5, 0.4634], ["C", 0.5, 0.8333, 0.4634], ["C", 0.5, 0.3333, 0.4634], ["C", 0.6667, 0.6667, 0.4634], ["C", 0.8333, 0.0, 0.4634], ["C", 0.6667, 0.1667, 0.4634], ["C", 0.8333, 0.5, 0.4634], ["C", 0.0, 0.8333, 0.4634], ["C", 0.0, 0.3333, 0.4634], ["Si", 0.1667, 0.6667, 0.4232], ["Si", 0.3333, 0.0, 0.4232], ["Si", 0.1667, 0.1667, 0.4232], ["Si", 0.3333, 0.5, 0.4232], ["Si", 0.5, 0.8333, 0.4232], ["Si", 0.5, 0.3333, 0.4232], ["Si", 0.6667, 0.6667, 0.4232], ["Si", 0.8333, 0.0, 0.4232], ["Si", 0.6667, 0.1667, 0.4232], ["Si", 0.8333, 0.5, 0.4232], ["Si", 0.0, 0.8333, 0.4232], ["Si", 0.0, 0.3333, 0.4232], ["C", 1.0, 0.5, 0.4099], ["C", 0.1667, 0.8333, 0.4099], ["C", 0.0, 0.0, 0.4099], ["C", 0.1667, 0.3333, 0.4099], ["C", 0.3333, 0.6667, 0.4099], ["C", 0.3333, 0.1667, 0.4099], ["C", 0.5, 0.5, 0.4099], ["C", 0.6667, 0.8333, 0.4099], ["C", 0.5, 1.0, 0.4099], ["C", 0.6667, 0.3333, 0.4099], ["C", 0.8333, 0.6667, 0.4099], ["C", 0.8333, 0.1667, 0.4099], ["Si", 1.0, 0.5, 0.3695], ["Si", 0.1667, 0.8333, 0.3695], ["Si", 0.0, 0.0, 0.3695], ["Si", 0.1667, 0.3333, 0.3695], ["Si", 0.3333, 0.6667, 0.3695], ["Si", 0.3333, 0.1667, 0.3695], ["Si", 0.5, 0.5, 0.3695], ["Si", 0.6667, 0.8333, 0.3695], ["Si", 0.5, 1.0, 0.3695], ["Si", 0.6667, 0.3333, 0.3695], ["Si", 0.8333, 0.6667, 0.3695], ["Si", 0.8333, 0.1667, 0.3695], ["C", 0.1667, 0.6667, 0.3561], ["C", 0.3333, 0.0, 0.3561], ["C", 0.1667, 0.1667, 0.3561], ["C", 0.3333, 0.5, 0.3561], ["C", 0.5, 0.8333, 0.3561], ["C", 0.5, 0.3333, 0.3561], ["C", 0.6667, 0.6667, 0.3561], ["C", 0.8333, 0.0, 0.3561], ["C", 0.6667, 0.1667, 0.3561], ["C", 0.8333, 0.5, 0.3561], ["C", 0.0, 0.8333, 0.3561], ["C", 0.0, 0.3333, 0.3561], ["H", 0.1667, 0.6667, 0.3333], ["H", 0.3333, 0.0, 0.3333], ["H", 0.1667, 0.1667, 0.3333], ["H", 0.3333, 0.5, 0.3333], ["H", 0.5, 0.8333, 0.3333], ["H", 0.5, 0.3333, 0.3333], ["H", 0.6667, 0.6667, 0.3333], ["H", 0.8333, 0.0, 0.3333], ["H", 0.6667, 0.1667, 0.3333], ["H", 0.8333, 0.5, 0.3333], ["H", 0.0, 0.8333, 0.3333], ["H", 0.0, 0.3333, 0.3333], ["Si", 0.0054, 0.5033, 0.0001], ["Si", 0.1717, 0.8331, 0.9994], ["Si", 0.9948, 0.9955, 0.9972], ["Si", 0.1666, 0.3318, 0.9984], ["Si", 0.3361, 0.6671, 0.9991], ["Si", 0.3314, 0.1686, 0.9993], ["Si", 0.4979, 0.4972, 0.9994], ["Si", 0.6663, 0.832, 0.9996], ["Si", 0.5005, 0.0001, 0.0002], ["Si", 0.6645, 0.3344, 0.9986], ["Si", 0.8315, 0.6639, 0.0093], ["Si", 0.8328, 0.1668, 0.9996], ["C", 0.169, 0.6678, 0.0133], ["C", 0.3335, 0.0004, 0.0132], ["C", 0.1623, 0.1638, 0.0125], ["C", 0.3327, 0.4988, 0.0129], ["C", 0.5012, 0.8337, 0.0133], ["C", 0.5, 0.3333, 0.0135], ["C", 0.665, 0.6654, 0.0139], ["C", 0.8326, 1.0, 0.0126], ["C", 0.6668, 0.1679, 0.0129], ["C", 0.8348, 0.4981, 0.0137], ["C", 0.0018, 0.8319, 0.0127], ["C", 0.0003, 0.3339, 0.0126], ["Si", 0.1676, 0.6669, 0.0534], ["Si", 0.3336, 0.9999, 0.0533], ["Si", 0.1654, 0.1665, 0.0528], ["Si", 0.3326, 0.4989, 0.053], ["Si", 0.5003, 0.8338, 0.0533], ["Si", 0.4993, 0.3325, 0.0533], ["Si", 0.6652, 0.6662, 0.0546], ["Si", 0.8335, 0.001, 0.053], ["Si", 0.666, 0.1665, 0.0532], ["Si", 0.8334, 0.4986, 0.0546], ["Si", 0.0013, 0.8341, 0.0542], ["Si", 0.0006, 0.3333, 0.0531], ["C", 0.1667, 0.5, 0.067], ["C", 0.3333, 0.8333, 0.067], ["C", 0.1667, 1.0, 0.067], ["C", 0.3333, 0.3333, 0.067], ["C", 0.5, 0.6667, 0.067], ["C", 0.5, 0.1667, 0.067], ["C", 0.6667, 0.5, 0.067], ["C", 0.8333, 0.8333, 0.067], ["C", 0.6667, 1.0, 0.067], ["C", 0.8333, 0.3333, 0.067], ["C", 0.0, 0.6667, 0.067], ["C", 0.0, 0.1667, 0.067], ["Si", 0.1667, 0.5, 0.1074], ["Si", 0.3333, 0.8333, 0.1074], ["Si", 0.1667, 1.0, 0.1074], ["Si", 0.3333, 0.3333, 0.1074], ["Si", 0.5, 0.6667, 0.1074], ["Si", 0.5, 0.1667, 0.1074], ["Si", 0.6667, 0.5, 0.1074], ["Si", 0.8333, 0.8333, 0.1074], ["Si", 0.6667, 1.0, 0.1074], ["Si", 0.8333, 0.3333, 0.1074], ["Si", 0.0, 0.6667, 0.1074], ["Si", 0.0, 0.1667, 0.1074], ["C", 0.1667, 0.6667, 0.1208], ["C", 0.3333, 0.0, 0.1208], ["C", 0.1667, 0.1667, 0.1208], ["C", 0.3333, 0.5, 0.1208], ["C", 0.5, 0.8333, 0.1208], ["C", 0.5, 0.3333, 0.1208], ["C", 0.6667, 0.6667, 0.1208], ["C", 0.8333, 0.0, 0.1208], ["C", 0.6667, 0.1667, 0.1208], ["C", 0.8333, 0.5, 0.1208], ["C", 0.0, 0.8333, 0.1208], ["C", 0.0, 0.3333, 0.1208], ["Si", 0.1667, 0.6667, 0.161], ["Si", 0.3333, 0.0, 0.161], ["Si", 0.1667, 0.1667, 0.161], ["Si", 0.3333, 0.5, 0.161], ["Si", 0.5, 0.8333, 0.161], ["Si", 0.5, 0.3333, 0.161], ["Si", 0.6667, 0.6667, 0.161], ["Si", 0.8333, 0.0, 0.161], ["Si", 0.6667, 0.1667, 0.161], ["Si", 0.8333, 0.5, 0.161], ["Si", 0.0, 0.8333, 0.161], ["Si", 0.0, 0.3333, 0.161], ["C", 1.0, 0.5, 0.1743], ["C", 0.1667, 0.8333, 0.1743], ["C", 0.0, 0.0, 0.1743], ["C", 0.1667, 0.3333, 0.1743], ["C", 0.3333, 0.6667, 0.1743], ["C", 0.3333, 0.1667, 0.1743], ["C", 0.5, 0.5, 0.1743], ["C", 0.6667, 0.8333, 0.1743], ["C", 0.5, 1.0, 0.1743], ["C", 0.6667, 0.3333, 0.1743], ["C", 0.8333, 0.6667, 0.1743], ["C", 0.8333, 0.1667, 0.1743], ["Si", 1.0, 0.5, 0.2147], ["Si", 0.1667, 0.8333, 0.2147], ["Si", 0.0, 0.0, 0.2147], ["Si", 0.1667, 0.3333, 0.2147], ["Si", 0.3333, 0.6667, 0.2147], ["Si", 0.3333, 0.1667, 0.2147], ["Si", 0.5, 0.5, 0.2147], ["Si", 0.6667, 0.8333, 0.2147], ["Si", 0.5, 1.0, 0.2147], ["Si", 0.6667, 0.3333, 0.2147], ["Si", 0.8333, 0.6667, 0.2147], ["Si", 0.8333, 0.1667, 0.2147], ["C", 0.1667, 0.6667, 0.2282], ["C", 0.3333, 0.0, 0.2282], ["C", 0.1667, 0.1667, 0.2282], ["C", 0.3333, 0.5, 0.2282], ["C", 0.5, 0.8333, 0.2282], ["C", 0.5, 0.3333, 0.2282], ["C", 0.6667, 0.6667, 0.2282], ["C", 0.8333, 0.0, 0.2282], ["C", 0.6667, 0.1667, 0.2282], ["C", 0.8333, 0.5, 0.2282], ["C", 0.0, 0.8333, 0.2282], ["C", 0.0, 0.3333, 0.2282], ["H", 0.1667, 0.6667, 0.251], ["H", 0.3333, 0.0, 0.251], ["H", 0.1667, 0.1667, 0.251], ["H", 0.3333, 0.5, 0.251], ["H", 0.5, 0.8333, 0.251], ["H", 0.5, 0.3333, 0.251], ["H", 0.6667, 0.6667, 0.251], ["H", 0.8333, 0.0, 0.251], ["H", 0.6667, 0.1667, 0.251], ["H", 0.8333, 0.5, 0.251], ["H", 0.0, 0.8333, 0.251], ["H", 0.0, 0.3333, 0.251], ["La", 0.2109, 0.3207, 0.6984], ["Ga", 0.0933, 0.6611, 0.8116], ["N", 0.0667, 0.9606, 0.7792], ["N", 0.683, 0.3554, 0.9624], ["La", 0.2626, 0.8989, 0.8764], ["O", 0.68, 0.8459, 0.6207], ["Ga", 0.9867, 0.9288, 0.7001], ["O", 0.3049, 0.9028, 0.7523], ["O", 0.4468, 0.5739, 0.9095], ["O", 0.7791, 0.6459, 0.8991], ["Ga", 0.2278, 0.5611, 0.8421], ["O", 0.2447, 0.6321, 0.8785], ["N", 0.5057, 0.5228, 0.6219], ["Ga", 0.9314, 0.2343, 0.8907], ["O", 0.0506, 0.4599, 0.8204], ["La", 0.6596, 0.9618, 0.9328], ["O", 0.257, 0.5587, 0.6718], ["O", 0.8606, 0.0399, 0.8997], ["O", 0.6812, 0.9972, 0.7378], ["Ga", 0.564, 0.992, 0.7089], ["La", 0.4744, 0.7741, 0.6484], ["O", 0.9984, 0.3192, 0.6678], ["La", 0.5081, 0.3511, 0.9326], ["La", 0.5667, 0.7493, 0.8149], ["Ga", 0.1366, 0.4658, 0.6409], ["O", 0.8301, 0.1751, 0.6183], ["O", 0.6634, 0.8186, 0.9654], ["Ga", 0.4566, 0.34, 0.7536], ["O", 0.6067, 0.9807, 0.8072], ["N", 0.008, 0.6421, 0.7754], ["O", 0.9978, 0.2193, 0.7704], ["O", 0.6892, 0.3773, 0.8229], ["O", 0.9953, 0.0012, 0.6171], ["La", 0.1255, 0.1276, 0.9291], ["O", 0.5555, 0.4018, 0.8766], ["O", 0.9902, 0.5908, 0.674], ["O", 0.0343, 0.6992, 0.8476], ["O", 0.3419, 0.0695, 0.8386], ["Ga", 0.4466, 0.7223, 0.8857], ["O", 0.0542, 0.8922, 0.9028], ["O", 0.3519, 0.078, 0.9119], ["O", 0.4083, 0.3547, 0.6719], ["N", 0.3301, 0.1675, 0.9633], ["O", 0.0063, 0.5012, 0.6191], ["Ga", 0.3401, 0.0098, 0.9486], ["Ga", 0.6583, 0.3131, 0.7234], ["O", 0.7876, 0.7933, 0.6887], ["Ga", 0.8382, 0.3437, 0.949], ["O", 0.0982, 0.0499, 0.6695], ["Ga", 0.8673, 0.1645, 0.7345], ["La", 0.751, 0.5287, 0.7831], ["La", 0.5293, 0.16, 0.6516], ["O", 0.8281, 0.1729, 0.9639], ["O", 0.162, 0.3292, 0.9634], ["La", 0.8306, 0.4719, 0.863], ["La", 0.2087, 0.5161, 0.9304], ["O", 0.2968, 0.6385, 0.6175], ["Ga", 0.8873, 0.3893, 0.6848], ["Ga", 0.593, 0.5865, 0.8854], ["N", 0.2795, 0.2023, 0.7385], ["La", 0.6755, 0.5486, 0.6574], ["N", 0.1085, 0.8678, 0.7165], ["Ga", 0.0148, 0.6649, 0.6373], ["Ga", 0.3568, 0.3448, 0.6339], ["O", 0.3331, 0.6705, 0.965], ["Ga", 0.2961, 0.0378, 0.7263], ["La", 0.2149, 0.4462, 0.7819], ["O", 0.8672, 0.9884, 0.8239], ["O", 0.8484, 0.2549, 0.8585], ["La", 0.4037, 0.9802, 0.7973], ["N", 0.8438, 0.3216, 0.7231], ["O", 0.0029, 0.5073, 0.9646], ["O", 0.2505, 0.5034, 0.7349], ["O", 0.6601, 0.3443, 0.6205], ["N", 0.6049, 0.743, 0.864], ["N", 0.3278, 0.1644, 0.6213], ["Ga", 0.1537, 0.0042, 0.6354], ["O", 0.7895, 0.7025, 0.8214], ["O", 0.3208, 0.462, 0.8316], ["La", 0.9281, 0.7494, 0.9412], ["O", 0.6988, 0.3618, 0.6809], ["O", 0.496, 0.9997, 0.9647], ["N", 0.9753, 0.9606, 0.9617], ["O", 0.174, 0.3348, 0.62], ["La", 0.876, 0.8635, 0.8666], ["La", 0.1965, 0.6676, 0.7121], ["N", 0.1621, 0.8383, 0.6235], ["O", 0.8471, 0.6594, 0.6206], ["O", 0.4912, 0.9786, 0.6196], ["O", 0.6394, 0.0233, 0.6724], ["O", 0.7266, 0.7673, 0.7715], ["N", 0.9806, 0.0886, 0.7189], ["O", 0.884, 0.3609, 0.9113], ["O", 0.6152, 0.4769, 0.7299], ["O", 0.5789, 0.2632, 0.7622], ["O", 0.1759, 0.8379, 0.9637], ["Ga", 0.89, 0.8693, 0.7976], ["O", 0.5064, 0.5009, 0.9653], ["La", 0.8658, 0.0565, 0.6523], ["La", 0.6362, 0.7437, 0.728], ["La", 0.8311, 0.1818, 0.8131], ["N", 0.3038, 0.7267, 0.8148], ["O", 0.4818, 0.1128, 0.7084], ["O", 0.122, 0.307, 0.8997], ["La", 0.4385, 0.3175, 0.8342], ["Ga", 0.0893, 0.8225, 0.7575], ["Ga", 0.0815, 0.1045, 0.7544], ["O", 0.4468, 0.7933, 0.7044], ["O", 0.4531, 0.4443, 0.7848], ["O", 0.4555, 0.88, 0.9025]]}, "definitions": "The barrier for holes is the channel's valence edge less the insulator's, and that for electrons is the insulator's conduction edge less the channel's. By our own rule, the glass's valence edge passes over one filled level for every 20 anions, which in oxides usually puts it 0.2 to 0.7 eV under the highest, and with nitrogen can put it further. Its conduction edge passes over up to as many empty levels that are spread over fewer than ten atoms.", "run_times": ["r²SCAN and HSE06 on the channel's crystal (8 atoms): 8 s on 16 vCPUs (Intel Xeon).", "melt, quench and vibrations of the glass with PET-MAD, 6 runs (104 atoms): 1,537 to 4,148 s each on 4 vCPUs (AMD EPYC).", "r²SCAN relaxation of the glass in the DFT code, 6 runs (104 atoms): 262 to 788 s each on 16 vCPUs (Intel Xeon).", "levels of the glass in the DFT code, once with HSE06 and twice with dielectric-dependent PBE0, 6 runs (104 atoms): 551 to 705 s each on 16 vCPUs (Intel Xeon).", "melt and quench of the insulator on the channel with PET-MAD, 10 runs (278 atoms): 1,069 to 2,446 s each on 16 vCPUs (AMD EPYC).", "r²SCAN relaxation of the stack in the DFT code, 10 runs (374 atoms): 213 to 881 s each on 16 vCPUs (Intel Xeon)."]}